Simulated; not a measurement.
{"formula": "Pd3Sn2Ge", "space_group": "P2_1/m", "property": "orbital make-up of the electronic states", "method": {"name": "r²SCAN, with Löwdin's projections of the states", "program": "our DFT code", "known_error": "In our tests on 61 crystals, our DFT code and VASP agreed within 0.05 eV on a centre and 1 point on a share nine times in ten, but another choice of orbitals often changes a share by 10 to 60% of itself, and typically moves a centre by 0.1 eV, or by 0.3 for an early metal's d and 0.7 for a metal's p."}, "notes": ["Our DFT code projects the states on free atoms' orbitals, made orthogonal by Löwdin's method, and our own script averages over energy, so counts and shares are approximate.", "A shell's centre is the mean energy of the middle 80% of its filled states, over all its element's atoms, and its marks are the means around their 10% and 90% points. Its count includes its share of the bonds, so a formally empty shell has one too.", "Energies are from the Fermi level, and states are counted down to −12 eV, or −17 for Sn 5s, Sn 5p, Ge 4s and Ge 4p. A shell may have gaps between its marks, so its centre is a mean and needn't be a level. Weight in a distant band can pull a mark far out, and the centre too.", "Densities of states are of both spins, and are converged to about 5%, except beside narrow peaks and in dips. Those at the Fermi level are averaged over about 0.1 eV, so beside a steep edge they take in its tail.", "The rest of the states lies in shells that aren't named, such as most elements' outer s, or in no orbital, as between the atoms. Most metals' empty p shells aren't projected on, so their neighbours' counts and shares take in part of that weight.", "These states are calculated without spin–orbit coupling, which would split Sn 5p."], "values": {"filled_shells": {"Pd 4d": {"electrons_per_atom": 9.3, "centre_eV": -3.59, "lower_mark_eV": -5.3, "upper_mark_eV": -2.1}, "Sn 5s": {"electrons_per_atom": 1.5, "centre_eV": -7.43, "lower_mark_eV": -9.9, "upper_mark_eV": -1.7}, "Sn 5p": {"electrons_per_atom": 2.5, "centre_eV": -3.48, "lower_mark_eV": -7.2, "upper_mark_eV": -0.8}, "Ge 4s": {"electrons_per_atom": 1.5, "centre_eV": -8.67, "lower_mark_eV": -10.9, "upper_mark_eV": -2.0}, "Ge 4p": {"electrons_per_atom": 2.6, "centre_eV": -3.73, "lower_mark_eV": -6.8, "upper_mark_eV": -0.6}}, "states_at_the_fermi_level_per_eV_per_atom": 0.32, "mean_states_per_eV_per_atom_in_ranges_from_the_fermi_level": {"−1.5 to 0 eV": 0.4, "−0.3 to 0 eV": 0.35, "0 to 0.3 eV": 0.31, "0 to 1.5 eV": 0.34}, "shares_at_the_fermi_level_percent": {"Sn 5p": 29, "Pd 4d": 28, "Ge 4p": 21, "Sn 5s": 10, "Ge 4s": 3, "the rest": 8}, "states_at_the_fermi_level_per_eV_per_atom_of_its_element": {"Pd 4d": 0.18, "Sn 5s": 0.099, "Sn 5p": 0.27, "Ge 4s": 0.059, "Ge 4p": 0.39}}, "structure": {"cell": {"a": 6.422, "b": 3.59, "c": 9.811, "beta": 102.46}, "sites": [["Pd", "2e", 0.0844, 0.25, 0.1929], ["Pd", "2e", 0.2779, 0.25, 0.8199], ["Pd", "2e", 0.2938, 0.25, 0.5022], ["Sn", "2e", 0.5115, 0.25, 0.2985], ["Sn", "2e", 0.7299, 0.25, 0.9657], ["Ge", "2e", 0.9617, 0.25, 0.6183]], "relaxed_in": "r²SCAN", "starting_structure": "a calculated one from the Alexandria database"}, "ground_state": {"method": "r²SCAN", "program": "our DFT code", "energy_above_hull_meV_per_atom": 63, "magnetic_order": "none"}, "notes_on_the_results": {"notes": ["Within 1.5 eV of the Fermi level the density of states, per eV and atom and averaged over about 0.1 eV, is highest (0.57) at the lower end of that range. Within 1.5 eV of the Fermi level it is lowest (0.29) at +0.35 eV."]}, "run_times": {"this_property": ["Our DFT code, r²SCAN single point with density of states (12 atoms, 240 k-points, 1,386-point k-mesh for the density of states): 2.1 min on 16 vCPUs (Intel Xeon)."]}}